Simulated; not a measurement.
{"formula": "C26H6F10N2", "space_group": "P-1", "property": "relaxed structure and formation energy", "method": {"name": "r²SCAN+rVV10", "program": "dft", "known_error": "On molecular and organic crystals with hydrogen in our tests, none with a Hubbard U, it put 14 formation energies 0.1 eV per atom below their measured enthalpies, and made volumes 5% too small, on average. Its competing phases and elements may have used any of our builds. Put on one zero, their energies agreed within 0.13 meV per atom in nine of ten, but about one magnetic run in fifty ended in another state."}, "notes": ["A learned potential took the relaxation's first steps, and DFT finished it. No distortion of lower symmetry was looked for, except any that an order of spins or orbitals brings, so the crystal may be unstable against one.", "The hull is built from a list of measured and predicted phases of these elements, in the same method. Most of those were relaxed by a learned potential and then loosely by DFT, which in a few left the potential's cell as it was.", "The cohesive energy is relative to free atoms, and not to free molecules.", "An organic compound can lie far above the hull and still keep, since its bonds change only over high barriers.", "The groups are judged by their atoms' distances, and leave out bonds to metals.", "A label such as C1 counts that element's sites, in the structure's order.", "The formation energy is relative to graphite, H₂ molecules, N₂ molecules and F₂ molecules.", "Our list of phases has no other structure of this formula, so none was compared.", "In a crystal of molecules, the gap in r²SCAN+rVV10 was typically 35 to 45% narrower than by G₀W₀ in our tests."], "values": {"formation_energy_eV_per_atom": -0.283, "energy_above_hull_meV_per_atom": 418, "cohesive_energy_eV_per_atom": 5.58, "band_gap_eV": 2.78, "gap_is_direct": false, "least_direct_gap_eV": 2.85, "density_g_per_cm3": 1.8, "volume_Å3_per_atom": 11.22, "magnetic_order": "none", "covalent_groups_of_non_metals_per_formula_unit": {"C26H6F10N2": 1}, "dimensions_of_bonding": 0, "is_polar": false, "nearest_neighbours_Å": {"C–H": 1.08, "C–C": 1.21, "C–F": 1.33, "C–N": 1.33}, "neighbours": {"C1 and C12": "1 H at 1.08 Å and 2 C at 1.39 to 1.40 Å (C–C–C 118 to 119°)", "C2 and C9": "3 C at 1.40 to 1.41 Å", "C3 and C5": "2 C (1 at 1.21 and 1 at 1.40 to 1.41 Å) (177 to 179° apart)", "C4": "1 N at 1.34 Å and 2 C at 1.39 and 1.48 Å", "C6, C7, C8, C10 and C11": "1 F at 1.33 Å and 2 C at 1.38 to 1.40 Å", "C13": "1 H at 1.09 Å, 1 N at 1.33 Å and 1 C at 1.39 Å (N–C–C 124°)", "H1, H2 and H3": "1 C at 1.08 to 1.09 Å", "N": "2 C at 1.33 and 1.34 Å (118° apart)", "F1, F2, F3, F4 and F5": "1 C at 1.33 Å"}, "lowest_mixture_of_other_formulas": [{"formula": "C", "share_of_atoms": 0.554}, {"formula": "NH4(HF)3F", "space_group": "R3c", "share_of_atoms": 0.234, "formation_energy_eV_per_atom": -1.365, "structure_is_from": "the Materials Project"}, {"formula": "CF4", "space_group": "C2/c", "share_of_atoms": 0.187, "formation_energy_eV_per_atom": -2.036, "structure_is_from": "the Materials Project"}, {"formula": "N2", "space_group": "P4_2/mnm", "share_of_atoms": 0.026, "formation_energy_eV_per_atom": -0.047, "structure_is_from": "the Materials Project"}], "energy_above_that_mixture_meV_per_atom": 418}, "measured": ["Measured at 100 K: a = 5.893 Å, b = 7.938 Å, c = 11.099 Å, α = 88.11°, β = 84.55° and γ = 89.84° (Hori et al., CrystEngComm, 2009; COD 7200791). The relaxed volume is 4.4% smaller. In the measured cell, the relaxed fractional coordinates put every atom but H within 0.08 Å of its measured place, and every H within 0.17 Å. A measured place of H is often rough, above all where it was found with X-rays, which hardly see H and put it too near the atom that it is bonded to.", "Measured: volume 11.74 Å³/atom (100 K, diffraction)."], "structure": {"cell": {"a": 5.788, "b": 7.797, "c": 11.009, "alpha": 87.58, "beta": 84.27, "gamma": 91.5}, "sites": [["C", "2i", 0.0018, 0.4201, 0.3413], ["C", "2i", 0.0206, 0.7786, 0.0756], ["C", "2i", 0.0288, 0.2603, 0.0426], ["C", "2i", 0.0701, 0.4468, 0.457], ["C", "2i", 0.0799, 0.2904, 0.1437], ["C", "2i", 0.0907, 0.0886, 0.732], ["C", "2i", 0.11, 0.8547, 0.3138], ["C", "2i", 0.1324, 0.1255, 0.8495], ["C", "2i", 0.1418, 0.3222, 0.2617], ["C", "2i", 0.2227, 0.7242, 0.1242], ["C", "2i", 0.2663, 0.7604, 0.2418], ["C", "2i", 0.3452, 0.256, 0.3021], ["C", "2i", 0.3937, 0.287, 0.4203], ["H", "2i", 0.1561, 0.5245, 0.6854], ["H", "2i", 0.4599, 0.1815, 0.2427], ["H", "2i", 0.4525, 0.7649, 0.5448], ["N", "2i", 0.2606, 0.3792, 0.4968], ["F", "2i", 0.1522, 0.8888, 0.4265], ["F", "2i", 0.2403, -0.0019, 0.6631], ["F", "2i", 0.3233, 0.0655, 0.8926], ["F", "2i", 0.3755, 0.6341, 0.0575], ["F", "2i", 0.4544, 0.7022, 0.2882]], "relaxed_in": "r²SCAN+rVV10", "before_relaxation": {"source": "a measured one from the Crystallography Open Database", "space_group": "P-1", "cell": {"a": 5.893, "b": 7.938, "c": 11.099, "alpha": 88.11, "beta": 84.55, "gamma": 89.84}, "sites": [["C", "2i", 0.0021, 0.4196, 0.3421], ["C", "2i", 0.0212, 0.7784, 0.0741], ["C", "2i", 0.0296, 0.2594, 0.045], ["C", "2i", 0.0697, 0.4466, 0.4567], ["C", "2i", 0.0787, 0.2889, 0.144], ["C", "2i", 0.0849, 0.0914, 0.7337], ["C", "2i", 0.1132, 0.8506, 0.3098], ["C", "2i", 0.1287, 0.1269, 0.8501], ["C", "2i", 0.141, 0.3214, 0.2631], ["C", "2i", 0.2207, 0.7226, 0.1211], ["C", "2i", 0.2664, 0.7577, 0.2374], ["C", "2i", 0.3416, 0.2549, 0.3025], ["C", "2i", 0.3913, 0.2868, 0.4196], ["H", "2i", 0.1356, 0.5332, 0.6819], ["H", "2i", 0.4417, 0.1894, 0.2506], ["H", "2i", 0.4734, 0.7603, 0.5534], ["N", "2i", 0.26, 0.3798, 0.4961], ["F", "2i", 0.157, 0.8841, 0.4225], ["F", "2i", 0.2331, 0.0002, 0.6638], ["F", "2i", 0.3199, 0.0656, 0.8917], ["F", "2i", 0.3714, 0.6327, 0.0527], ["F", "2i", 0.4555, 0.6988, 0.2816]]}}, "notes_on_the_results": {"notes": ["The strongest bonds, judged by their lengths, form separate C₂₆H₆N₂F₁₀ groups, and the shortest contact between those is H–F at 2.47 Å. Between atoms other than H it is F–F at 2.82 Å.", "No moments survive from a start with parallel spins.", "The band gap is indirect, from a point near k = (0, 0.08, 0.21) to a point near k = (0.47, 0.07, 0.14). The least direct gap lies at a point near k = (0.02, 0.07, 0.27). Here k is in the reciprocal axes of the conventional cell."]}, "run_times": {"relaxation_and_ground_state": ["The learned potential PET-MAD, first guess at the structure, which DFT may not use (44 atoms): 36 s on 4 vCPUs (AMD EPYC).", "r²SCAN+rVV10 single point (44 atoms, 16 k-points, spin-polarised): 12 s on 16 vCPUs (AMD EPYC).", "r²SCAN+rVV10 relaxation, 3 runs (44 atoms): from 8 s (20 k-points, 2 steps) to 29 s (16 k-points, 13 steps) on 16 vCPUs (AMD EPYC), summing to 57 s.", "r²SCAN+rVV10 single point with band energies, 3 runs (44 atoms, 20 k-points): from 9 s (bands at 45 k-points) to 17 s (bands at 82 k-points) on 16 vCPUs (AMD EPYC), summing to 40 s.", "Together these used 31 vCPU-minutes."]}}